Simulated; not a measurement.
{"formula": "TbRhZn", "space_group": "Pnma", "property": "dilute substitutional solute", "of": {"solute": "P"}, "method": {"name": "r²SCAN supercell, relaxed in a fixed cell and corrected for its strain", "program": "our DFT code", "known_error": "In pure non-magnetic metals, plain r²SCAN missed 22 measured heats of solution by 0.13 eV on average and up to 0.5, 32 changes of volume by 0.6 Å³ and up to 3.8, with transition metals' the worst, and 18 bindings with a vacancy by 0.07 eV and up to 0.2, and all three heats at saturation were 0.3 to 0.7 eV too high; no compound was checked."}, "notes": ["One atom of P took the place of one of Rh or Zn or Tb in a supercell of 48 atoms that repeats every 10.6 Å, and the atoms were relaxed in the fixed cell. Each of three unlike sites was calculated.", "No site between the atoms was calculated. Each cell was relaxed again after the P had been pushed 0.3 Å off its place, so that no symmetry could hold it. That gained no more than 0.02 eV. A lower form may still have been missed. Zero-point motion and the entropy of vibrations are left out. The 4f electrons of Tb are held in the core, so their moments are left out, and their number can't change.", "The remaining notes are on the crystal's structure and ground state.", "Tb is calculated as trivalent, with its 4f electrons held in the core, so their moment and levels are left out. Its PAW file is pslibrary's, regenerated with an added f projector that was set by agreement with VASP."], "values": {"replaces": "Rh", "heat_of_solution_from_its_element_eV": -2.14, "chemical_potential_of_the_replaced_atom_for_that_heat_from_its_element_eV": -1.45, "replaces_at_saturation": "Zn", "heat_of_solution_at_saturation_eV": 0.93, "change_of_volume_Å3_per_solute_atom": 1.3}, "structure": {"cell": {"a": 6.931, "b": 4.003, "c": 8.06}, "sites": [["Tb", "4c", 0.0392, 0.25, 0.1851], ["Rh", "4c", 0.2561, 0.25, 0.8779], ["Zn", "4c", 0.1356, 0.25, 0.5636]], "relaxed_in": "r²SCAN", "starting_structure": "a calculated one from the Materials Project"}, "ground_state": {"method": "r²SCAN", "program": "our DFT code", "energy_above_hull_meV_per_atom": 0, "magnetic_order_without_4f_moments": "none"}, "notes_on_the_results": {"notes": ["Its heat of solution on Rh is −2.14 eV, counted from black P (space group Cmce; measured enthalpies usually start from red P or else from white P, which lies higher), so dissolving it gives off heat. That is for the growth of the host that favours the solute most, with a chemical potential, counted from the element at 0 K, of −1.45 eV for Rh, in equilibrium with solid Tb₂Rh₂Zn from Alexandria and solid TbZn₂ from the Materials Project. The heat would be −1.49 eV on Zn and −0.26 eV on Tb, in the growth that favours each. So those differences needn't be site preferences. The P prefers the site of Rh to that of Zn by 0.66 eV where the host is grown poorest in Rh, and the site of Zn to that of Rh by 0.26 eV where it is poorest in Zn or Tb. At saturation the heat on Zn is 0.93 eV, with chemical potentials, counted from the elements at 0 K, of −2.33 eV for P and −0.38 eV for Zn, in equilibrium with solid TbP from the Materials Project, solid Rh₃Zn₄ from Alexandria and solid Tb₃Rh₇P₂ (structure by analogy). That heat depends on how stable solid Rh₃Zn₄ and solid Tb₃Rh₇P₂ really are, for which only a predicted structure was used. The higher the heat at saturation, the less dissolves.", "With the P on Rh, relaxing moves the nearest atoms: 4 Zn by 0.03 Å outwards on average; 5 Tb by 0.02 Å outwards on average. The P ends 0.05 Å off the site, and as nearest neighbours has 4 Zn at 2.62 to 2.77 Å and 5 Tb at 2.91 to 2.95 Å. By the cell's stress and the host's bulk modulus, each atom of P would swell the crystal by 1.3 Å³, or 7% of a mean atom's volume. This state has no moments, and no run started with one on the solute.", "On Zn the P would change the volume by −2.0 Å³, and has 4 Rh at 2.40 to 2.51 Å, 5 Tb at 2.97 to 3.30 Å and 2 Zn at 3.12 Å. On Tb it would change the volume by −13.0 Å³, and has 5 Rh at 2.37 to 2.39 Å, 6 Zn at 3.14 to 3.53 Å and 3 Tb at 3.29 to 3.41 Å."]}, "run_times": {"this_property": ["Choice of a supercell: 3 s on 16 vCPUs (AMD EPYC).", "Our DFT code, r²SCAN single point, 9 runs: from 19 s (12 atoms, 768 k-points) to 5.3 min (48 atoms, 192 k-points) on 16 vCPUs (Intel Xeon), summing to 20 min.", "Our DFT code, r²SCAN relaxation in a fixed cell, 9 runs (48 atoms, 16 k-points): from 48 s (4 steps) to 1.7 min (6 steps) on 16 vCPUs (Intel Xeon), summing to 11 min.", "Together these used 8.3 vCPU-hours.", "Its runs, timed or not, include those on the perfect crystal, but not any shared ones behind its elements' energies and its competing phases."]}}